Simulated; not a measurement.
{"formula": "La3IrGa3", "space_group": "C2/m", "property": "plasma frequency and Fermi velocity", "method": {"name": "r²SCAN", "program": "The DFT code and BoltzTraP2 26.3.1", "known_error": "In our tests on 28 metals, its plasma frequencies missed the measured ones by 13% in the median and were mostly too high, most of all in the magnets Fe and FeSn, at 1.7 and 2.6 times the measured."}, "notes": ["BoltzTraP2 interpolated the bands from 3692 irreducible k-points. The sums over the Fermi surface are at 300 K, without spin–orbit coupling. The plasma frequency is Drude's, unscreened. All electrons are taken to have one mean free path λ, which isn't calculated. Correlations that make electrons heavier are left out."], "values": {"plasma_frequency_eV": 2.34, "rms_fermi_velocity_1e5_m_per_s": 2.59, "resistivity_times_mean_free_path_1e-16_ohm_m2": 25.0, "lowest_plasma_frequency_eV": 2.27, "highest_plasma_frequency_eV": 2.43, "resistivity_times_mean_free_path_along_best_axis_1e-16_ohm_m2": 23.3, "resistivity_times_mean_free_path_along_worst_axis_1e-16_ohm_m2": 26.2}, "structure": {"cell": {"a": 11.291, "b": 4.426, "c": 14.779, "beta": 107.49}, "sites": [["La", "4i", 0.0179, 0, 0.3863], ["La", "4i", 0.1114, 0, 0.9198], ["La", "4i", 0.2348, 0, 0.2384], ["Ir", "4i", 0.2616, 0, 0.6175], ["Ga", "4i", 0.3251, 0, 0.4634], ["Ga", "4i", 0.402, 0, 0.926], ["Ga", "4i", 0.4665, 0, 0.7663]], "relaxed_in": "r²SCAN", "starting_structure": "a calculated one from the Alexandria database"}, "ground_state": {"method": "r²SCAN", "program": "dft", "energy_above_hull_meV_per_atom": 55, "magnetic_order": "none"}, "notes_on_the_results": {"notes": ["The plasma frequency is 2.43 eV at 15° from a, 2.31 at 15° from the normal to the ab plane and 2.27 along b, with a root mean square of 2.34. On their own k-mesh, these sums have 0.79 states per eV and atom at the Fermi level.", "The resistivity times λ is 23.3 × 10⁻¹⁶ Ω m² at 9° from a, 25.6 along b and 26.2 at 9° from the normal to the ab plane, with a harmonic mean of 25.0."]}, "run_times": {"this_property": ["r²SCAN single point with band energies, 11 runs (14 atoms, 144 k-points): from 24 s (bands at 82 k-points) to 2.0 min (bands at 1,230 k-points) on 16 vCPUs, summing to 13 min.", "BoltzTraP2, band interpolation and Boltzmann transport, 4 runs (14 atoms, 10 bands): from 3 s (82 irreducible k-points) to 10 s (1,256 irreducible k-points) on 4 vCPUs (AMD EPYC), summing to 21 s.", "BoltzTraP2, band interpolation and Boltzmann transport (14 atoms, 10 bands, 3,692 irreducible k-points): 37 s on 32 vCPUs (Intel Xeon).", "Together these used 3.9 vCPU-hours."]}}